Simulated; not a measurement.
{"formula": "Ba2HgS5", "space_group": "Pnma", "property": "the gap in a hybrid made for molecules, with unscreened exchange at long range", "method": {"name": "a long-range corrected hybrid, starting from the crystal as relaxed in r²SCAN+rVV10", "program": "dft", "settings": {"hybrid": "CAM-B3LYP"}, "run_in": "CAM-B3LYP", "as_run": ["The DFT code calculated the crystal as relaxed in r²SCAN+rVV10, with no atom moved, in CAM-B3LYP, which has 19% exact exchange at short range and 65% at long range, with parameters fitted to molecules."], "in_general": "CAM-B3LYP (Yanai et al., 2004) and LC-ωPBE (Vydrov and Scuseria, 2006) lack a crystal's screening. Spin–orbit coupling and zero-point motion are left out. Allowing for those, in our tests CAM-B3LYP's gaps were 1 to 3 eV too wide in semiconductors and main-group oxides, and LC-ωPBE's 4 to 5, reaching 5 and 7 with partly filled d shells. CAM-B3LYP was within about 1 eV in alkali halides and alkaline-earth fluorides. The DFT code gives the levels and the moments. Our own scripts find the band edges, taking levels between the k-mesh's points from a like hybrid of shorter range."}, "notes": ["The DFT code calculated the crystal as relaxed in r²SCAN+rVV10, with no atom moved, in CAM-B3LYP, which has 19% exact exchange at short range and 65% at long range, with parameters fitted to molecules."], "structure": {"cell": {"a": 12.203, "b": 8.611, "c": 8.334}, "sites": [["Ba", "8d", 0.1878, 0.0067, 0.1431], ["Hg", "4c", 0.4915, 0.25, 0.9845], ["S", "4c", 0.1771, 0.25, 0.4448], ["S", "4c", 0.3056, 0.25, 0.9097], ["S", "4c", 0.4725, 0.25, 0.4296], ["S", "8d", 0.068, 0.5499, 0.8024]], "relaxed_in": "r²SCAN+rVV10", "starting_structure": "a measured one from the Crystallography Open Database"}, "values": {"band_gap_by_CAM-B3LYP_in_eV": 5.57}, "notes_on_the_results": {"notes": ["Band gap (CAM-B3LYP): 5.57 eV, direct, at a point near k = (0, 0, 0.4). r²SCAN+rVV10's own gap is 1.90 eV, and direct. Here k is in the reciprocal axes of the conventional cell."]}, "run_times": {"this_calculation": ["CAM-B3LYP single point (32 atoms, 12 k-points): 2.0 min on 32 vCPUs (AMD EPYC).", "The DFT code, double-range-separated hybrid single point with band energies (32 atoms, 12 k-points, bands at 7 k-points): 3.3 min on 32 vCPUs (AMD EPYC).", "Together these used 2.8 vCPU-hours."]}}